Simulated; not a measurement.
{"conductor": "Ru (hcp)", "boundary": "(11-22)[1-100] symmetric tilt boundary", "disorientation_deg": 65, "guest": "Zn", "series": ["The resistance that guests add to the (11-22)[1-100] symmetric tilt boundary of Ru (hcp)", "The resistance that Zn adds to conductors' grain boundaries"], "method": "Landauer transmission at zero bias between two semi-infinite perfect crystals, from plane-wave PAW DFT in our DFT code, in r²SCAN, PBEsol and LAK (the meta-GGA of Lebeda, Aschebrock and Kümmel), all on one structure. The junction's potential comes from a slab of 86 atoms, with about 15 Å or more of each crystal, k-points that span 38 Å or more, a Gaussian smearing of 0.1 eV and no search for lower electronic states. Each crystal's potential comes from a bulk run of its own. The plane waves fade out smoothly around 450 eV in r²SCAN, 360 eV in PBEsol and 570 eV in LAK. The conductance per area, G, is averaged over the electrons' energies at 300 K, with the atoms at rest, and is summed over 857 inequivalent k-points in r²SCAN, which the program refined. With G₁ and G₂ the perfect crystals' ballistic conductances, the specific resistance is 1/G − (1/G₁ + 1/G₂)/2, a formula that takes the arriving electrons' directions to be randomised. 1 fΩ m² is 10⁻¹⁵ Ω m². Those sizes and methods are of the cell with 4.23 guests per nm². The clean boundary has the same cutoffs, in its own repeat.", "structure_found_by": "The clean boundary is flat, ordered and at 0 K. 2,347 trials on interatomic potentials, ranked by the learned potential PET-MAD, proposed its forms. r²SCAN relaxed the best in a periodic bicrystal, whose boundaries are about 13 Å apart, and this is the lowest that ended soundly, or the simplest that ties with it. It was then set between two perfect crystals at r²SCAN's lattice, which were held at the offset of that bicrystal's grains, and r²SCAN relaxed the 20 Å between them again, in a slab with about 7 Å or more of each. At 1.06 guests per nm², a learned potential proposed the guest's sites, r²SCAN relaxed 4 of them, and the lowest sound one was taken. Each denser cell starts from that site in a smaller repeat, with no new search, so it needn't be the lowest form at its coverage, and whether it would form wasn't calculated. Every cell was relaxed as a bicrystal with guests at one of its two boundaries, whose grains could part and slide, and then between perfect crystals as the clean one was. The guests are an ordered array, and not a random one. The dilute guest had no moment over 0.1 μB, so no cell has spin.", "tests": "On 15 ordered grain boundaries in 11 conductors, 25 Å of each crystal in the slab changed the resistance by at most 0.5%. Relaxing a region about 10 Å thicker around each of those boundaries changed its resistance by at most 2%. As a second code, SIESTA with TBtrans repeated 200 of our smaller ordered boundaries in PBEsol, on the same structures and by the same formula. Of those, 95 had a guest, and 183 were drawn at random. It gave no result on 2 more. Our DFT code's whole resistance differed from SIESTA's by a median 1.3%, and by at most 20%. In seven null tests, in which the guest was the host's own atom in a shaken supercell, the resistance came within 1.5% of the clean boundary's, and our margin for a real change is twice that. Without the refined run, what the guests add in the main method moved by a median 0.2% of the clean boundary's resistance, and by at most 3%, in 51 cells of 19 cases. A null test at copper's coherent twin was then 3.6% off, so without that run the margin is 7% at a boundary that reflects under a tenth.", "lab_check": "We found no usable measurement of what a known amount of an impurity adds to a boundary's resistance. On elemental metals' clean boundaries this method missed its lab check, as in earlier studies, since real polycrystals resisted up to several times as much.", "the_dilute_site": {"about": "In r²SCAN, PBEsol and RPBE, on r²SCAN's structures, scaled to each method's lattice, at a fixed length and at 0 K. A negative energy favours the boundary over the guest's lowest site in the bulk. In 20 tests, twice the area moved such an energy by about 0.04 eV on average (3 to 6% of the mean size), and by 0.2 eV at most. The lab check above isn't of these energies.", "sort": "in place of Ru", "distance_from_the_boundary's_plane_A": 0.0}, "by_coverage": [{"guests_per_nm2": 1.06, "guests'_spacing_along_their_rows_and_between_those_A": [10.1, 9.3], "doubts": ["Some of these results are doubtful; see the notes after them."], "results": {"r²SCAN": {"specific_resistance_fOhm_m2": 0.475, "conductance_per_fOhm_m2": 0.9345, "perfect_crystal's_ballistic_conductance_per_fOhm_m2": 1.68, "percent_of_channels_reflected": 44.4, "program's_estimate_of_the_k_sum's_error_in_the_conductance_percent": 0.9}, "PBEsol": {"specific_resistance_fOhm_m2": 0.478, "conductance_per_fOhm_m2": 0.9298, "perfect_crystal's_ballistic_conductance_per_fOhm_m2": 1.67, "percent_of_channels_reflected": 44.4, "program's_estimate_of_the_k_sum's_error_in_the_conductance_percent": 0.9}, "LAK": {"specific_resistance_fOhm_m2": 0.478, "conductance_per_fOhm_m2": 0.9338, "perfect_crystal's_ballistic_conductance_per_fOhm_m2": 1.69, "percent_of_channels_reflected": 44.6, "program's_estimate_of_the_k_sum's_error_in_the_conductance_percent": 0.9}}, "clean_boundary's_specific_resistance_fOhm_m2": {"r²SCAN": 0.392, "PBEsol": 0.393, "LAK": 0.394}, "added_resistance_fOhm_m2": {"r²SCAN": 0.084, "PBEsol": 0.084, "LAK": 0.084}, "added_as_percent_of_the_clean": {"r²SCAN": 21, "PBEsol": 21, "LAK": 21}, "agreement": "All 3 methods with a value have it raise the resistance, by 21%.", "in_r²SCAN": {"guest's_neighbours_within_1.25_times_its_shortest_bonds_A": {"Ru": [2.63, 2.71, 2.71, 2.73, 2.73, 2.73, 2.73, 2.73, 2.75, 2.75, 2.78, 2.78]}, "widening_over_the_clean_boundary_A": 0.0, "grains'_slide_from_the_start_A": 0.0, "largest_change_in_a_distance_under_3.5_A_from_the_start_A": 0.01, "guest's_Bader_charge_e": 0.32}, "notes_on_the_results": {"doubts": ["In r²SCAN and PBEsol and LAK this cell or the clean one lacks the second, refined self-consistent run, so their difference is less sure."]}}, {"guests_per_nm2": 4.23, "guests'_spacing_along_their_rows_and_between_those_A": [4.7, 5.0], "doubts": ["Some of these results are doubtful; see the notes after them."], "results": {"r²SCAN": {"specific_resistance_fOhm_m2": 0.627, "conductance_per_fOhm_m2": 0.8181, "perfect_crystal's_ballistic_conductance_per_fOhm_m2": 1.68, "percent_of_channels_reflected": 51.3, "program's_estimate_of_the_k_sum's_error_in_the_conductance_percent": 0.8}, "PBEsol": {"specific_resistance_fOhm_m2": 0.628, "conductance_per_fOhm_m2": 0.815, "perfect_crystal's_ballistic_conductance_per_fOhm_m2": 1.67, "percent_of_channels_reflected": 51.2, "program's_estimate_of_the_k_sum's_error_in_the_conductance_percent": 0.8}, "LAK": {"specific_resistance_fOhm_m2": 0.631, "conductance_per_fOhm_m2": 0.8167, "perfect_crystal's_ballistic_conductance_per_fOhm_m2": 1.69, "percent_of_channels_reflected": 51.5, "program's_estimate_of_the_k_sum's_error_in_the_conductance_percent": 0.8}}, "clean_boundary's_specific_resistance_fOhm_m2": {"r²SCAN": 0.392, "PBEsol": 0.393, "LAK": 0.394}, "added_resistance_fOhm_m2": {"r²SCAN": 0.235, "PBEsol": 0.235, "LAK": 0.238}, "added_as_percent_of_the_clean": {"r²SCAN": 60, "PBEsol": 60, "LAK": 60}, "agreement": "All 3 methods with a value have it raise the resistance, by 60%.", "in_r²SCAN": {"guest's_neighbours_within_1.25_times_its_shortest_bonds_A": {"Ru": [2.64, 2.67, 2.71, 2.71, 2.71, 2.71, 2.72, 2.72, 2.74, 2.74, 2.75, 2.75]}, "widening_over_the_clean_boundary_A": -0.01, "grains'_slide_from_the_start_A": 0.01, "largest_change_in_a_distance_under_3.5_A_from_the_start_A": 0.04, "guest's_Bader_charge_e": 0.33}, "notes_on_the_results": {"doubts": ["In r²SCAN and PBEsol and LAK this cell or the clean one lacks the second, refined self-consistent run, so their difference is less sure."]}}], "the_boundary": {"about": "In r²SCAN, for the clean boundary in the periodic bicrystal. A bond joins atoms within 3.24 Å. An atom is disturbed if its neighbours lie, as a root mean square, over a tenth of the shortest bond from their places in either grain.", "lattice_constants_A": [2.704, 2.704, 4.262], "energy_J_m2": 0.768, "excess_volume_A3_per_A2": 0.13, "repeat's_area_A2": 23.6, "the_boundary's_plane_is": "a mirror", "disturbed_atoms_per_nm2": 25.4, "net_bonds_missing_per_nm2": 8.5, "shortest_distances_A": {"bicrystal": {"Ru–Ru": 2.5}, "bulk": {"Ru–Ru": 2.64}}}, "structure_at_4.23_guests_per_nm2": {"guest's_place_among_the_atoms_between_counted_from_0": 17, "repeat_in_the_plane_A": [[4.6836, 0.0, 0.0], [0.0, 5.0477, 0.0]], "lower_crystal": {"fills_the_heights_below_A": 2.92, "vectors_A": [[4.6836, 0.0, 0.0], [0.0, 5.0477, 0.0], [-2.3418, 0.7243, 1.1417]], "atoms_A": [["Ru", 3.903, 3.428, 5.774], ["Ru", 5.464, 1.628, 6.916]]}, "atoms_between_A": [["Ru", 3.123, 4.506, 3.488], ["Ru", 3.902, 1.981, 3.488], ["Ru", 0.78, 0.185, 4.635], ["Ru", 1.562, 2.711, 4.634], ["Ru", 3.125, 0.913, 5.772], ["Ru", 3.901, 3.433, 5.775], ["Ru", 0.778, 1.623, 6.909], ["Ru", 1.562, 4.152, 6.91], ["Ru", 3.125, 2.361, 8.06], ["Ru", 3.904, 4.886, 8.07], ["Ru", 1.568, 0.561, 9.177], ["Ru", 0.78, 3.073, 9.193], ["Ru", 3.107, 3.818, 10.351], ["Ru", 3.921, 1.259, 10.363], ["Ru", 0.779, 4.516, 11.417], ["Ru", 1.575, 1.977, 11.452], ["Ru", 3.111, 0.144, 12.684], ["Zn", 3.936, 2.651, 12.684], ["Ru", 1.574, 1.976, 13.916], ["Ru", 0.779, 4.515, 13.951], ["Ru", 3.921, 1.257, 15.005], ["Ru", 3.107, 3.817, 15.017], ["Ru", 0.78, 3.072, 16.175], ["Ru", 1.568, 0.559, 16.191], ["Ru", 3.903, 4.884, 17.298], ["Ru", 3.125, 2.359, 17.308], ["Ru", 1.561, 4.15, 18.458], ["Ru", 0.777, 1.621, 18.459], ["Ru", 3.901, 3.431, 19.593], ["Ru", 3.124, 0.911, 19.596], ["Ru", 1.561, 2.709, 20.734], ["Ru", 0.779, 0.183, 20.733], ["Ru", 3.902, 1.979, 21.88], ["Ru", 3.122, 4.504, 21.88]], "upper_crystal": {"fills_the_heights_above_A": 22.448, "vectors_A": [[-4.6836, 0.0, 0.0], [0.0, -5.0477, 0.0], [2.3418, -0.7243, 1.1417]], "atoms_A": [["Ru", 5.464, 1.626, 18.453], ["Ru", 3.902, 3.425, 19.594]]}}, "run_times": ["r²SCAN relaxation between two leads, in our DFT code (58 atoms): 11 s on one H200.", "r²SCAN relaxation of a bicrystal and its third vector, in our DFT code, 2 runs (176 atoms): 48 to 303 s each on 32 vCPUs (AMD EPYC, AMD EPYC 9755).", "r²SCAN relaxation between two leads, in our DFT code, 2 runs (58 to 232 atoms): 71 to 786 s each on 32 vCPUs (Intel Xeon).", "r²SCAN transmission in our DFT code (344 atoms): 635 s on one H100.", "PBEsol transmission in our DFT code, 2 runs (86 to 344 atoms): 49 to 558 s each on one H100.", "LAK transmission in our DFT code (344 atoms): 806 s on one H100.", "r²SCAN transmission in our DFT code, 2 runs (86 atoms): 382 to 1,430 s each on 32 vCPUs (AMD EPYC 9755, Intel Xeon).", "LAK transmission in our DFT code, 2 runs (86 atoms): 782 to 1,334 s each on 32 vCPUs (AMD EPYC 9755, Intel Xeon).", "r²SCAN relaxation of a bicrystal and its third vector, in our DFT code, 2 runs (44 atoms): 20 to 143 s each on 16 vCPUs (AMD EPYC, AMD EPYC 9755).", "PBEsol transmission in our DFT code (86 atoms): 915 s on 32 vCPUs (Intel Xeon)."]}